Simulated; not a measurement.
{"formula": "ZnF2", "space_group": "P4_2/mnm", "property": "relaxed structure and ground state", "method": {"name": "PBEsol", "program": "dft", "in_general": "The crystal is relaxed with density functional theory in a plane-wave PAW code, using PBEsol, a GGA functional, with spin. DFT starts from a learned potential's guess (PET-MAD or PET-OMat) where that lies near the starting structure, and from the starting structure too where the guess goes far. A few collinear magnetic orders are tried wherever a moment survives, and the relaxation keeps the starting symmetry unless such an order lowers it. All this is at 0 K, for perfectly ordered crystals, without zero-point energy, spin–orbit coupling, a Hubbard U or long-range dispersion forces."}, "values": {"volume_Å3_per_atom": 11.6, "density_g_per_cm3": 4.93, "formation_energy_eV_per_atom": -2.296, "band_gap_eV": 3.46, "least_direct_gap_eV": 3.46, "magnetic_order": "none"}, "structure": {"cell": {"a": 4.718, "c": 3.128}, "sites": [["Zn", "2a", 0, 0, 0], ["F", "4f", 0.3039, 0.3039, 0]], "relaxed_in": "PBEsol", "starting_structure": "a measured one from the Crystallography Open Database", "before_relaxation": {"space_group": "P4_2/mnm", "cell": {"a": 4.704, "c": 3.134}, "sites": [["Zn", "2a", 0, 0, 0], ["F", "4f", 0.3035, 0.3035, 0]]}}, "measured": ["Measured at 293 K: a = 4.704 Å and c = 3.134 Å (O'Toole and Streltsov, Acta Crystallographica B, 2001; COD 2103615). The relaxed volume is 0.4% larger. In the measured cell, the relaxed fractional coordinates put every atom within 0.01 Å of its measured place."], "notes_on_the_results": {"notes": ["Relaxed ZnF₂: space group P4_2/mnm, 6 atoms in the primitive cell, 11.60 Å³ per atom, 4.93 g/cm³", "Neighbours: Zn has 6 F (2 at 2.03 and 4 at 2.04 Å) [ZnF₆ octahedron, angles 80 to 100°]. F has 3 Zn (1 at 2.03 and 2 at 2.04 Å). The shortest Zn–Zn distance is 3.13 Å.", "Formation energy: −2.296 eV per atom, from hcp Zn (space group P6_3/mmc) and F₂ molecules.", "Magnetism: no moments survive from a start with parallel spins.", "Band gap (PBEsol): 3.46 eV, direct, at Γ."]}, "run_times": {"this_calculation": ["PBEsol single point, 2 runs (6 atoms): 2 s (512 k-points) and 10 s (128 k-points, spin-polarised) on 4 vCPUs (Intel Xeon).", "PBEsol relaxation (6 atoms, 128 k-points, 6 steps): 5 s on 4 vCPUs (Intel Xeon).", "PBEsol single point with band energies, 2 runs (6 atoms, 128 k-points): 2 s (bands at 90 k-points) and 4 s (bands at 7 k-points) on 4 vCPUs (Intel Xeon).", "Together these used 92 vCPU-seconds."]}}